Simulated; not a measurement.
{"formula": "SrSn(PO4)2", "space_group": "C2/c", "property": "Seebeck coefficient against doping and temperature", "of": {"carriers": "electrons"}, "method": {"name": "Boltzmann equation at a constant relaxation time, on r²SCAN's bands with spin–orbit coupling", "program": "The DFT code and BoltzTraP2 26.3.1"}, "notes": ["BoltzTraP2 interpolated the bands from 168 k-points that symmetry leaves distinct, and misses further points near the edges by about 1 meV.", "Each mass is that of one parabolic band with as many electrons and the same conductivity or Seebeck coefficient.", "The values without an axis are for grains of all orientations side by side. In so low a symmetry the axes are the conductivity's principal ones, which are found anew at each doping and temperature.", "While one sign of carrier conducts, the coefficient depends on how the relaxation time changes with energy, and not on its length. The second set of values has scattering in proportion to the density of states, which in doped crystals missed measurements by more, nearly always falling short, and sometimes had the wrong sign.", "The highest power factor is sought among the dopings of 10¹⁷ to 10²¹ per cm³ that give the coefficient the carriers' own sign, and leave the Fermi level within 0.5 eV of the gap.", "Doping only moves the Fermi level in the static crystal's bands, which is crude at 10²¹ per cm³. Phonon drag and polarons are left out, and whether the crystal can be so doped or so heated isn't calculated.", "The remaining notes are on the crystal's structure and ground state.", "The gap in r²SCAN is typically 20 to 30% too narrow, by our tests."], "caution": "Some of these results are doubtful; see the notes after them.", "structure": {"cell": {"a": 16.746, "b": 5.24, "c": 8.133, "beta": 115.98}, "sites": [["Sr", "4e", 0, 0.6796, 0.25], ["Sn", "4c", 0.25, 0.25, 0], ["P", "8f", 0.1416, 0.2383, 0.258], ["O", "8f", 0.0513, 0.2801, 0.1012], ["O", "8f", 0.1416, 0.0197, 0.8544], ["O", "8f", 0.1584, 0.459, 0.3983], ["O", "8f", 0.2209, 0.2297, 0.2127]], "relaxed_in": "r²SCAN", "starting_structure": "a measured one from the Crystallography Open Database"}, "values": {"net_doping_per_cm3": [1e+18, 1e+19, 1e+20, 1e+21], "seebeck_coefficient_microvolt_per_K": {"300 K": [-440, -247, -90, -22], "600 K": [-533, -337, -156, -46], "900 K": [-590, -393, -205, -72]}, "seebeck_coefficient_with_scattering_by_density_of_states_microvolt_per_K": {"300 K": [-387, -198, -54, 10], "600 K": [-476, -280, -103, 11], "900 K": [-526, -329, -141, -1]}, "seebeck_coefficient_by_axis_microvolt_per_K": {"best conducting": {"300 K": [-443, -250, -93, -35], "600 K": [-541, -344, -165, -69], "900 K": [-606, -409, -223, -100]}, "second": {"300 K": [-439, -246, -88, -15], "600 K": [-530, -333, -152, -24], "900 K": [-582, -384, -194, -36]}, "third": {"300 K": [-438, -245, -86, 15], "600 K": [-524, -328, -144, 11], "900 K": [-569, -372, -179, -2]}}, "conductivity_over_relaxation_time_1e18_per_ohm_m_s": {"300 K": [0.042, 0.41, 3.8, 23], "600 K": [0.038, 0.38, 3.6, 22], "900 K": [0.034, 0.34, 3.2, 21]}, "conductivity_over_relaxation_time_by_axis_1e18_per_ohm_m_s": {"best conducting": {"300 K": [0.054, 0.54, 5.2, 41], "600 K": [0.052, 0.51, 5.0, 41], "900 K": [0.049, 0.49, 4.7, 39]}, "second": {"300 K": [0.036, 0.36, 3.3, 18], "600 K": [0.033, 0.33, 3.0, 16], "900 K": [0.029, 0.28, 2.7, 14]}, "third": {"300 K": [0.034, 0.33, 3.0, 11], "600 K": [0.03, 0.3, 2.7, 9.9], "900 K": [0.025, 0.25, 2.3, 8.8]}}, "fermi_level_above_the_conduction_band_bottom_eV": {"300 K": [-0.07, 0.0, 0.11, 0.4], "600 K": [-0.19, -0.07, 0.08, 0.39], "900 K": [-0.34, -0.16, 0.04, 0.37]}, "conductivity_mass_in_electron_masses": {"300 K": [0.68, 0.68, 0.74, 1.2], "600 K": [0.74, 0.74, 0.79, 1.3], "900 K": [0.82, 0.83, 0.88, 1.4]}, "seebeck_mass_in_electron_masses": {"300 K": [0.66, 0.66, 0.68, 0.74], "600 K": [0.68, 0.68, 0.7, 0.77], "900 K": [0.71, 0.71, 0.72, 0.82]}, "highest_power_factor_over_relaxation_time_1e10_W_per_m_K2_s": {"300 K": 3.3, "600 K": 8.8, "900 K": 15}, "doping_at_that_power_factor_per_cm3": {"300 K": 4e+19, "600 K": 1e+20, "900 K": 2e+20}, "seebeck_coefficient_at_that_power_factor_microvolt_per_K": {"300 K": -136, "600 K": -141, "900 K": -148}, "gap_of_these_bands_eV": 4.68}, "ground_state": {"method": "r²SCAN", "program": "dft", "energy_above_hull_meV_per_atom": 0, "magnetic_order": "none"}, "notes_on_the_results": {"notes": ["The bands have a gap of 4.68 eV, against a gap of 4.68 eV without spin–orbit coupling.", "Within 0.3 eV of their bottom, the conduction bands have minima at Γ (one valley)."], "on_the_method": {"known_error": "In our only tests with gaps over 1 eV in r²SCAN, on three oxides and TiCoSb, whose gaps reach 2.2 eV, it fell short of all 14 measured coefficients, typically by a third."}}, "run_times": {"this_property": ["r²SCAN+SOC single point with band energies, 3 runs (24 atoms, 36 k-points): from 36 s (bands at 40 k-points) to 68 s (bands at 127 k-points) on 16 vCPUs (AMD EPYC), summing to 2.4 min.", "BoltzTraP2, band interpolation and Boltzmann transport (24 atoms, 14 bands, 168 irreducible k-points): 5 s on 4 vCPUs (Intel Xeon).", "BoltzTraP2, band interpolation and search for valleys (24 atoms, 14 bands, 168 irreducible k-points): 2 s on 4 vCPUs (Intel Xeon).", "Together these used 38 vCPU-minutes."]}}